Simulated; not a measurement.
{"fragment": "Si2H6", "formula": "Si2H6", "covered_by": "Si*, 21 in the cell, or 16.9 a nm²", "face": "tetragonal MoSi₂(112)", "about": "Part of a network of reactions for the thermal atomic layer deposition of MoSi2 on itself. The slab was cut from the crystal at rev-vdW-DF2's lattice (a = 3.215, c = 7.867 Å), and is 8.3 Å thick, with its lowest 57% of atoms held and Si outermost. In rev-vdW-DF2 it had the lowest surface energy of 19 endings of 9 low-index faces that aren't polar, each in its smallest cell, at chemical potentials midway between those of the film's equilibria with its two neighbouring solids. In rev-vdW-DF2's tests of this slab with Cl, CO and an adatom, a finer k-mesh than the energies' moved an energy of adsorption by up to 0.02 eV (1.8%), a wider cell (where the site was the same) by 0.03 eV (2.3%), and more held layers by 0.09 eV (7.4%), where the percentages are of those energies' mean size. Its outer atoms shift off their symmetric places, in patterns that lie within 0.02 eV a cell of one another. The film is taken to be this form of the crystal, though it may grow in another, or be amorphous.", "method": "Plane-wave PAW DFT in our DFT code. rev-vdW-DF2 made the structures and vibrations, from starts that learned potentials proposed, and r²SCAN+rVV10, optB88-vdW and RPBE are single points on those structures. optB88-vdW is close kin to rev-vdW-DF2, so their agreement shows little. RPBE has no dispersion, so it binds large fragments too weakly, to the slab and to each other. A star marks what is adsorbed. Energies are electronic, with no zero-point energy unless they say so. PET-MAD ran with D3 dispersion. The slab is Mo24Si60, with its lowest 48 atoms held, in a cell of 1.24 nm² by 27.5 Å, with a dipole correction. Its k-mesh is 2×2 shifted for structures and 3×3 for energies, which are extrapolated from a Gaussian smearing of 0.2 eV. Each energy had a search for lower electronic states. rev-vdW-DF2's also tested for a magnet, and the other methods have spin only where it found one. In a bond or a structure the slab's atoms are marked (s) and the layer's (l), and z is from the slab's highest atom under the layer alone. Atoms count as bonded within 1.22 times the sum of their covalent radii plus 0.1 Å, and hollows of different stacking aren't told apart. Wavenumbers are with the slab held still, so by the reduced mass the stretch of a bond to one of its atoms is too low, by up to about half where that atom is much the lighter. The layer is held still too, so the stretch of a heavy atom's bond to one of its light atoms can be several times too low. The layer serves as the surface. Its atoms stay near their places in the lowest arrangement found in which all touch the slab, and none of the slab's moves by over about 1.8 Å. Each energy is taken against that layer alone. Whatever the equation names is added to the whole layer. Whether such a layer would form, or last at a process's temperature, isn't tested here.", "the_layer_alone_in_rev-vdW-DF2": {"copies_by_their_bonds": {"Si to 1 Si": 10, "Si to 1 Mo and 2 Si": 5, "Si to 1 Mo and 3 Si": 2, "no bond to the slab": 2, "Si to 1 Mo and 1 Si": 1, "Si to 1 Mo and 4 Si": 1}, "contacts_of_bonding_length_between_copies": {"Si–Si": 33}, "it_rebuilds_the_face": "It moves atoms of the slab by up to about 1.6 Å."}, "known_errors": ["Against 9 binding energies of H, O and small molecules on Ru, Rh and Ir, derived from measurements, the mean absolute error was 0.33 eV (29% of the mean size) in rev-vdW-DF2, 0.49 (43%) in r²SCAN+rVV10, 0.33 (29%) in optB88-vdW and 0.29 (25%) in RPBE. In rev-vdW-DF2, all of them were too strong. RPBE's error is mostly that of NH₃ and two alkanes, which it binds too weakly or not at all. In rev-vdW-DF2, 7 differences between them of over 0.2 eV (0.61 on average) were 25% off, and 100% had the right sign. So rev-vdW-DF2 missed our pass mark (0.2 eV and 25%, with differences under 50% off and 85% right in sign). Trends between faces are barely tested. No measured case had a halogen, a precursor or a large ligand, or was on Mo or a compound.", "That check is of clean faces. Among spectators only two values were checked, water's binding among O on Ru and CO's barrier to burning among O on Rh (with 0.44 of a layer, against the measured 0.5), and the mean absolute error was 0.18 eV (20% of the mean size) in rev-vdW-DF2, 0.33 (37%) in r²SCAN+rVV10, 0.18 (21%) in optB88-vdW and 0.27 (30%) in RPBE. These are too few for a pass.", "A lower arrangement may exist. A fragment that is no step's reactant has seldom had such a start.", "Of 161 random states and tops on covered faces, a search twice as long from another seed found one lower by over 0.1 eV for 29 (18%), by 1.12 eV at most, and only a higher one for 25. It found one for 1 of the 2 that had none.", "In 14 random cases with no spin in the narrower cells, VASP's r²SCAN+rVV10 gave the saddles' heights over their two ends within 0.008 eV of this program's on average (1.0% of their mean size), and 0.04 eV at worst."], "search": "The learned potential PET-MAD relaxed 40 starts, and then 16 changes to the lowest. The starts brought the free molecule down onto the layer, so a lower form may lie behind a barrier. Another learned potential relaxed the lowest again, with more starts. DFT relaxed 5 of the proposed structures.", "reaction": "Si2H6(g) → Si2H6*", "its_energy_eV": {"covered": {"rev-vdW-DF2": -0.46, "r²SCAN+rVV10": -0.46, "optB88-vdW": -0.53, "RPBE": 0.27, "range": "0.80 eV, 186% of their mean size (0.07 eV without RPBE)", "signs": "differ, but only by RPBE's"}, "clean": {"rev-vdW-DF2": -0.39, "r²SCAN+rVV10": -0.38, "optB88-vdW": -0.46, "RPBE": 0.21}}, "rise_from_the_clean_face_eV": {"rev-vdW-DF2": -0.07, "r²SCAN+rVV10": -0.08, "optB88-vdW": -0.06, "RPBE": 0.07, "range": "0.15 eV, of values near zero (0.02 eV without RPBE)", "signs": "differ, but only by RPBE's"}, "in_rev-vdW-DF2": {"bonded": "no bond to the slab", "bonded_on_the_clean_face": "no bond to the slab", "bonds_to_the_slab_Å": "none, and the nearest contact is 3.08 Å", "own_bonds_Å": {"Si1–H2": 1.49, "Si1–H3": 1.5, "Si1–H4": 1.5, "Si1–Si5": 2.35, "Si5–H6": 1.5, "Si5–H7": 1.5, "Si5–H8": 1.5}, "bader_charge_e": -0.05, "bader_charges_e": {"Si1": 1.94, "H2": -0.65, "H3": -0.65, "H4": -0.66, "Si5": 1.92, "H6": -0.64, "H7": -0.65, "H8": -0.66}, "work_function_eV": {"the_layer_alone": 4.62, "with_it": 4.6}, "wavenumbers_cm-1": "22 46 55 76 82 109 206 364 380 413 583 588 792 873 890 896 906 910 2099 2128 2134 2140 2147 2157", "structure_Å": "Si1 0.00 0.00 5.03; H2 -0.73 -1.28 5.30; H3 1.04 0.19 6.09; H4 0.70 -0.12 3.71; Si5 -1.45 1.85 5.06; H6 -2.48 1.69 6.13; H7 -0.67 3.09 5.32; H8 -2.17 2.04 3.75"}, "doubts": ["Some of these results are doubtful; see the notes after them."], "notes_on_the_results": {"doubts": ["Si2H6* moves distant atoms of the slab or the layer by up to 0.57 Å, so its energy may include a change of the face itself."]}, "run_times": ["a search for a fragment's layers with the learned potential PET-MAD (113 atoms): 2,237 s on 16 vCPUs (AMD EPYC).", "anneals by molecular dynamics, and relaxations with a learned potential, and not DFT (105 atoms): 147 s on one shared H100.", "relaxations with a learned potential, and not DFT, 2 runs (105 to 113 atoms): 1 to 25 s each on one shared H100.", "rev-vdW-DF2 relaxation of a slab in our DFT code, 10 runs (105 to 113 atoms): 83 to 293 s each on 16 vCPUs (AMD EPYC, Intel Xeon).", "rev-vdW-DF2 single point on a slab in our DFT code, with a search for lower electronic states, 6 runs (105 to 113 atoms): 18 to 271 s each on 16 vCPUs (AMD EPYC).", "a search for a fragment's poses with the learned potential PET-MAD (113 atoms): 324 s on 16 vCPUs (AMD EPYC).", "r²SCAN+rVV10 single point on a slab in our DFT code, with a search for lower electronic states, 3 runs (105 to 113 atoms): 146 to 304 s each on 16 vCPUs (AMD EPYC, Intel Xeon).", "optB88-vdW single point on a slab in our DFT code, with a search for lower electronic states, 3 runs (105 to 113 atoms): 37 to 75 s each on 16 vCPUs (AMD EPYC, Intel Xeon).", "RPBE single point on a slab in our DFT code, with a search for lower electronic states, 3 runs (105 to 113 atoms): 45 to 119 s each on 16 vCPUs (Intel Xeon).", "rev-vdW-DF2 force constants of an adsorbate by finite differences in our DFT code, 2 runs (113 atoms): 258 to 488 s each on 16 vCPUs (AMD EPYC)."]}